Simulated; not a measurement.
{"formula": "SrCa5S6", "space_group": "C2/m", "property": "Bader charges", "method": {"name": "r²SCAN, with Bader's analysis of the density", "program": "our DFT code", "known_error": "In our tests on over 100 crystals, our DFT code's and VASP's mean charges of an element differed by 0.01 e in the median, and by about 0.3 e at most, in perchlorates, where our DFT code's match a calculation with all the electrons."}, "notes": ["A Bader charge is not an oxidation state: in a salt it's usually smaller, and in an alloy it also counts how the atoms share the space.", "Our own script averages the atoms' charges, and gives any maximum of the density on a bond between two like atoms of a non-metal or metalloid to those atoms.", "The remaining notes are on the crystal's structure and ground state.", "The gap in r²SCAN is typically 20 to 30% too narrow, by our tests."], "structure": {"cell": {"a": 7.053, "b": 12.215, "c": 7.05, "beta": 109.49}, "sites": [["Sr", "2a", 0, 0, 0], ["Ca", "2d", 0, 0.5, 0.5], ["Ca", "4g", 0, 0.3331, 0], ["Ca", "4h", 0, 0.1664, 0.5], ["S", "4i", 0.2561, 0, 0.7447], ["S", "8j", 0.2446, 0.3294, 0.746]], "relaxed_in": "r²SCAN", "starting_structure": "a calculated one from the Alexandria database"}, "values": {"mean_charges_e": {"Sr": 1.51, "Ca": 1.53, "S": -1.52}, "mean_basin_volumes_Å3": {"Sr": 17.9, "Ca": 13.5, "S": 33.5}}, "ground_state": {"method": "r²SCAN", "program": "our DFT code", "energy_above_hull_meV_per_atom": 10, "magnetic_order": "none"}, "run_times": {"this_property": ["Our DFT code, r²SCAN single point with Bader charges (12 atoms, 135 k-points): 23 s on 4 vCPUs (AMD EPYC)."]}}